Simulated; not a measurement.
{"formula": "Li2CoF4", "space_group": "C2/m", "property": "band gap", "method": {"name": "HSE06, without phonons or spin–orbit coupling", "program": "dft", "known_error": "In our tests on 44 magnetic insulators of 3d metals, HSE06 missed the measured gap, mostly an edge of absorption, by 0.7 eV on average, and was usually too wide."}, "notes": ["Whether the gap is direct is judged in the zone of the magnetic cell, which is twice as large as the crystal's primitive cell and folds its bands.", "Excitations within a partly filled d shell can absorb light far below this gap.", "The remaining notes are on the crystal's structure and ground state.", "r²SCAN+U can choose the wrong magnetic order, or give one to a crystal that really has none.", "With a U, an order of the d orbitals can distort a crystal far more than it really does."], "caution": "The crystal's structure or ground state is in some doubt; see the notes after the results.", "values": {"band_gap_eV": 4.93, "gap_type": "direct", "least_direct_gap_eV": 4.93, "sizes_of_the_largest_moments_within_atomic_spheres_μB": {"Co": 2.63}}, "structure": {"cell": {"a": 10.061, "b": 6.055, "c": 5.807, "beta": 124.92}, "sites": [["Li", "2a", 0, 0, 0], ["Li", "2c", 0, 0, 0.5], ["Li", "4i", 0.3843, 0, 0.6336], ["Co", "4e", 0.25, 0.25, 0], ["F", "4i", 0.2451, 0, 0.7566], ["F", "4i", 0.2471, 0, 0.2351], ["F", "8j", 0.0078, 0.2335, 0.7581]], "relaxed_in": "r²SCAN+U (U = 2.3 eV on Co)", "starting_structure": "a guess, made by putting other elements into another crystal's structure, and relaxing or resizing it with learned potentials"}, "ground_state": {"method": "r²SCAN+U", "program": "dft", "energy_above_hull_meV_per_atom": 20, "band_gap_eV": 3.8, "magnetic_order": "antiferromagnetic", "kind_of_order_is_decided_in_this_method": false}, "notes_on_the_results": {"notes": ["The remaining notes are on the crystal's structure and ground state.", "The crystal's structure is within 0.1 Å of space group Imma.", "The crystal's relaxation began in space group Imma with 14 atoms in the primitive cell, and didn't keep that symmetry.", "The magnetic order is undecided, since the lowest states are too close to rank with confidence.", "The gap depends on the order: in r²SCAN+U and on the same k-points, another state, with a net moment of 3.0 μB per formula unit, has a gap that is 0.07 eV narrower."]}, "run_times": {"this_property": ["HSE06 single point with band energies (28 atoms, 24 k-points, bands at 5 k-points, spin-polarised): 41 s on 16 vCPUs (AMD EPYC)."]}}